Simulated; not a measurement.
{"formula": "La15YMg4", "space_group": "P4/mmm", "property": "magnetic ground state among collinear orders", "method": {"name": "r²SCAN", "program": "dft", "known_error": "On metals with no moment on V to Ni or in an f shell in our tests, it told rightly whether a magnet has a net moment or is an antiferromagnet in 4 of 7, gave moments to 7 of 18 that have no magnetic order, and made weak magnets' moments several times too large. Its competing phases and elements may have used any of our builds. Put on one zero, their energies agreed within 0.13 meV per atom in nine of ten, but about one magnetic run in fifty ended in another state."}, "notes": ["The moments are spins alone, and a site's is that within a sphere whose radius is about 0.4 of its atom's shortest bond.", "A label such as La3 counts that element's sites, in the structure's order."], "caution": "Some of these results are doubtful; see the notes after them.", "values": {"magnetic_order": "antiferromagnetic", "kind_of_order_is_decided_in_this_method": true, "net_moment_μB_per_formula_unit": 0.0, "site_moments_μB": {"La3": [0.18, -0.18], "La4": [0.23, -0.23]}, "list_of_orders": [{"order": "the ground state's order (spins opposed in all of the La3–La4 pairs at 5.12 Å and all of the La3–La3 pairs at 10.50 Å)", "energy_meV_per_magnetic_atom": -25}, {"order": "spins opposed in all of the La3–La3 pairs at 10.50 Å (0.3 μB on only half of the La)", "energy_meV_per_magnetic_atom": -4.8}, {"order": "no moments", "energy_meV_per_magnetic_atom": 0}]}, "structure": {"cell": {"a": 5.18, "c": 25.909}, "sites": [["La", "1a", 0, 0, 0], ["La", "2e", 0, 0.5, 0.5], ["La", "2g", 0, 0, 0.205], ["La", "2g", 0, 0, 0.4015], ["La", "4i", 0, 0.5, 0.1038], ["La", "4i", 0, 0.5, 0.3029], ["Y", "1c", 0.5, 0.5, 0], ["Mg", "2h", 0.5, 0.5, 0.2041], ["Mg", "2h", 0.5, 0.5, 0.4014]], "relaxed_in": "r²SCAN", "starting_structure": "a calculated one from the Alexandria database"}, "ground_state": {"method": "r²SCAN", "program": "dft", "energy_above_hull_meV_per_atom": 35}, "notes_on_the_results": {"notes": ["By their coarse meshes of k-points, the list's energies can be several meV off.", "Spins are opposed in all of the La3–La4 pairs at 5.09 Å and in none of the La4–La4 pairs at 5.10 Å. DFT often gives a metal weak moments that the real one lacks, so this one's may not be real.", "This is the lowest state found from 14 collinear starts. The list's distances and energies, per magnetic atom, are from rougher runs with fewer k-points, on the structure relaxed from parallel spins. With the two compared states relaxed and with the full k-points, this state lies 37 meV per magnetic atom below the state without moments. The atoms that count as magnetic here are 27% of the La."]}}